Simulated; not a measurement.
{"formula": "Ca3Al2(SO4)(OH)2F8·2H2O", "space_group": "C2/c", "property": "electric field gradients and quadrupole couplings", "method": {"name": "r²SCAN", "program": "dft", "known_error": "In our tests on 74 crystals, 83 quadrupole couplings of various elements lay typically 10% from the measured ones, and within 25% four times in five, though small ones can be far off."}, "notes": ["The gradients are for atoms at rest. Vzz is the tensor's principal value of largest size. A coupling is the size of eQVzz/h, for the isotope's tabulated quadrupole moment Q (Stone, IAEA, INDC(NDS)-0833, 2021). A site's number counts its element's sites in the structure's order.", "Our tests had no ²H. Where water or a CH₃, NH₃ or NH₄ group turns, a measured coupling is an average, and can be far smaller.", "The remaining notes are on the crystal's structure and ground state.", "The gap in r²SCAN is typically 20 to 30% too narrow, by our tests."], "caution": "Some of these results are doubtful; see the notes after them.", "structure": {"cell": {"a": 13.948, "b": 8.591, "c": 9.937, "beta": 93.98}, "sites": [["Ca", "4e", 0, 0.0288, 0.25], ["Ca", "8f", 0.2468, 0.218, 0.1928], ["Al", "8f", 0.2016, 0.1007, 0.5128], ["H", "8f", 0.0525, 0.3658, 0.1271], ["H", "8f", 0.0631, 0.2374, 0.0195], ["H", "8f", 0.13, 0.362, 0.5713], ["S", "4e", 0, 0.6574, 0.25], ["O", "8f", 0.0345, 0.4402, 0.6418], ["O", "8f", 0.0725, 0.2572, 0.1157], ["O", "8f", 0.0782, 0.2389, 0.8089], ["O", "8f", 0.1918, 0.3107, 0.5637], ["F", "8f", 0.0905, 0.0466, 0.576], ["F", "8f", 0.1402, 0.1198, 0.3468], ["F", "8f", 0.2343, 0.0989, 0.9758], ["F", "8f", 0.2359, 0.4413, 0.3206]], "relaxed_in": "r²SCAN", "starting_structure": "a measured one from the Crystallography Open Database"}, "values": {"sites": {"Ca1": {"Vzz_1e21_V_per_m2": -2.72, "asymmetry": 0.18, "isotope": "43Ca", "quadrupole_coupling_size_MHz": 2.69, "highest_NQR_line_MHz": 0.574}, "Ca2": {"Vzz_1e21_V_per_m2": 1.26, "asymmetry": 0.9, "isotope": "43Ca", "quadrupole_coupling_size_MHz": 1.24, "highest_NQR_line_MHz": 0.243}, "Al": {"Vzz_1e21_V_per_m2": 1.05, "asymmetry": 0.9, "Vzz_axis": "towards a neighbouring F", "isotope": "27Al", "quadrupole_coupling_size_MHz": 3.71, "highest_NQR_line_MHz": 0.998}, "H1": {"Vzz_1e21_V_per_m2": 3.29, "asymmetry": 0.12, "isotope": "2H", "quadrupole_coupling_size_MHz": 0.227, "highest_NQR_line_MHz": 0.177}, "H2": {"Vzz_1e21_V_per_m2": 3.95, "asymmetry": 0.1, "isotope": "2H", "quadrupole_coupling_size_MHz": 0.273, "highest_NQR_line_MHz": 0.211}, "H3": {"Vzz_1e21_V_per_m2": 3.5, "asymmetry": 0.05, "isotope": "2H", "quadrupole_coupling_size_MHz": 0.242, "highest_NQR_line_MHz": 0.184}, "S": {"Vzz_1e21_V_per_m2": -0.96, "asymmetry": 0.7, "isotope": "33S", "quadrupole_coupling_size_MHz": 1.62, "highest_NQR_line_MHz": 0.871}, "O1": {"Vzz_1e21_V_per_m2": 13.3, "asymmetry": 0.13, "isotope": "17O", "quadrupole_coupling_size_MHz": 8.23, "highest_NQR_line_MHz": 2.46}, "O2": {"Vzz_1e21_V_per_m2": -12.7, "asymmetry": 0.89, "isotope": "17O", "quadrupole_coupling_size_MHz": 7.85, "highest_NQR_line_MHz": 2.11}, "O3": {"Vzz_1e21_V_per_m2": 13.5, "asymmetry": 0.15, "isotope": "17O", "quadrupole_coupling_size_MHz": 8.33, "highest_NQR_line_MHz": 2.49}, "O4": {"Vzz_1e21_V_per_m2": 9.7, "asymmetry": 0.48, "isotope": "17O", "quadrupole_coupling_size_MHz": 6.01, "highest_NQR_line_MHz": 1.73}, "F1": {"Vzz_1e21_V_per_m2": 7.27, "asymmetry": 0.16}, "F2": {"Vzz_1e21_V_per_m2": 5.38, "asymmetry": 0.49}, "F3": {"Vzz_1e21_V_per_m2": 5.95, "asymmetry": 0.48}, "F4": {"Vzz_1e21_V_per_m2": 4.79, "asymmetry": 0.84}}}, "ground_state": {"method": "r²SCAN", "program": "dft", "energy_above_hull_meV_per_atom": 0, "magnetic_order": "none"}, "notes_on_the_results": {"notes": ["By Löwdin's projections, Al's p orbital along the axis of Vzz holds 0.37 electrons, and the two across it 0.39 each on average. These counts move charge from anions to cations, so they compare only between sites with like neighbours, and to about 0.03 electron. In our tests an imbalance of under 0.2 electron followed the gradient poorly.", "Where the asymmetry is near 1, Vzz's sign and axis say little."]}, "run_times": {"this_property": ["r²SCAN single point with electric field gradients (56 atoms, 72 k-points): 18 s on 16 vCPUs (AMD EPYC).", "r²SCAN single point (56 atoms, 72 k-points): 28 s on 16 vCPUs (AMD EPYC).", "Together these used 12 vCPU-minutes."]}}